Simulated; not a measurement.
{"formula": "BaSr3Pd", "space_group": "Cmmm", "property": "Bader charges", "method": {"name": "r²SCAN+rVV10, with Bader's analysis of the density", "program": "our DFT code", "known_error": "In our tests on over 100 crystals, our DFT code's and VASP's mean charges of an element differed by 0.01 e in the median, and by about 0.3 e at most, in perchlorates, where our DFT code's match a calculation with all the electrons."}, "notes": ["Sites are numbered by element in the order of the structure's list, and are given only where an element's atoms differ by 0.05 e or more.", "A Bader charge is not an oxidation state: in a salt it's usually smaller, and in an alloy it also counts how the atoms share the space.", "Our own script averages the atoms' charges, and gives any maximum of the density on a bond between two like atoms of a non-metal or metalloid to those atoms.", "Electrons between the atoms, as in an electride, count as an atom's unless the density has a maximum there."], "values": {"mean_charges_e": {"Ba": 0.56, "Sr": 0.63, "Pd": -2.46}, "charges_of_unlike_sites_e": {"Sr1": 0.26, "Sr2": 0.82, "Pd1": -2.38, "Pd2": -2.55}, "mean_basin_volumes_Å3": {"Ba": 49.3, "Sr": 42.1, "Pd": 58.1}}, "structure": {"cell": {"a": 8.622, "b": 12.518, "c": 8.659}, "sites": [["Ba", "4i", 0, 0.2432, 0], ["Sr", "4j", 0, 0.2604, 0.5], ["Sr", "8o", 0.2463, 0, 0.2566], ["Pd", "2a", 0, 0, 0], ["Pd", "2c", 0.5, 0, 0.5]], "relaxed_in": "r²SCAN+rVV10", "starting_structure": "a calculated one from the Alexandria database"}, "ground_state": {"method": "r²SCAN+rVV10", "program": "our DFT code", "energy_above_hull_meV_per_atom": 5, "magnetic_order": "none"}, "run_times": {"this_property": ["Our DFT code, r²SCAN+rVV10 single point with Bader charges (10 atoms, 192 k-points): 13 s on 16 vCPUs (Intel Xeon)."]}}